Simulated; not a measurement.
{"formula": "Sr3Rh7P2", "space_group": "R-3m", "property": "optical response and colour of a metal", "method": {"name": "r²SCAN", "program": "dft", "known_error": "In our tests on 21 metals, its reflectance near 633 nm missed the measured one by 4 percentage points in the median, but by 19 to 28 in copper, TiN and AuAl₂, and in an earlier test by 38 in VN."}, "notes": ["The spectrum is that of independent particles, without local fields or spin–orbit coupling. The free electrons' damping isn't calculated, but taken as 0.1 eV. The transitions between bands are smeared by 0.1 eV, and their lifetimes, which would smooth peaks and dips, are left out.", "A reflectance is a flat surface's at normal incidence, and the colour is that of its mirror reflection in daylight. They and ε are means over polarisations. The film is free-standing and has that mean ε, and the sunlight is AM1.5G. The sphere is far smaller than the wavelength, and a value for a range is a mean over photon energy.", "The lowest plasmon is taken as the first energy at which ε₁ rises through zero with an ε₂ under 2, or under 5 if that zero is sharp. The strongest peak of energy loss can lie far higher. Over 8 eV ε₁ often grazes zero, so the plasmon can be many eV wide, and another zero could have counted. Its energy hasn't been tested against measurement."], "structure": {"cell": {"a": 5.677, "c": 23.392}, "sites": [["Sr", "3a", 0, 0, 0], ["Sr", "6c", 0, 0, 0.1429], ["Rh", "3b", 0, 0, 0.5], ["Rh", "18h", 0.1606, 0.8394, 0.4018], ["P", "6c", 0, 0, 0.3299]], "relaxed_in": "r²SCAN", "starting_structure": "a guess, made by putting other elements into another crystal's structure, and relaxing or resizing it with learned potentials"}, "values": {"unscreened_plasma_energy_of_free_electrons_eV": 3.4, "least_unscreened_plasma_energy_over_polarisations_eV": 2.94, "polarisation_of_plasmon_and_onset": "along c", "lowest_plasmon_eV": 21.52, "interband_onset_eV": null, "reflectance_percent": {"450 nm": 49, "550 nm": 52, "633 nm": 62, "650 nm": 63}, "permittivity_at_633_nm": {"ε1": -6.9, "ε2": 15}, "interband_ε2": {"0.5 eV": 73, "0.75 eV": 52, "1 eV": 31, "1.25 eV": 28, "1.5 eV": 23, "2 eV": 14, "3 eV": 11, "5 eV": 6.5}, "plasmonic_quality_−ε1/ε2_at_633_nm": 0.46, "colour_CIELAB": {"L*": 78, "a*": 7, "b*": 4, "C*": 8}, "sunlight_absorbed_by_an_opaque_piece_percent": 40, "daylight_through_a_10_nm_film_percent": 34, "width_of_hyperbolic_range_eV": 0.0, "absorption_of_a_small_sphere_in_water_um2_per_um3": {"400 to 700 nm": 21, "700 to 1350 nm": 4.8}, "mean_interband_ε2_from_800_to_2500_nm": 38}, "ground_state": {"method": "r²SCAN", "program": "dft", "energy_above_hull_meV_per_atom": 0, "magnetic_order": "none"}, "notes_on_the_results": {"notes": ["The free electrons' plasma energy is 3.40 eV (2.9 across c and 4.2 along c). The plasmon is given for light polarised along c, where the crystal conducts best. That polarisation's ε₁ first rises through zero at 4.33 eV, but with an ε₂ of 5.8 that is too damped to count as a plasmon. The lowest zero that is sharp, or has little loss, is the plasmon at 21.52 eV.", "For light polarised along c, the ε₂ of the transitions between bands is already over 1 at 0.3 eV, the lowest energy that is looked at, so no onset is given. A clear window, in which it stays under 1 just above the plasmon, is looked for only where the plasmon lies under 5 eV.", "At 633 nm, by axis, ε is −4.6 + 17i across c and −12 + 11i along c. Depending on the polarisation, it reflects 57% across c and 71% along c, a contrast of 14 points.", "The absorption of a small sphere of it in water has no strong, clear peak between 0.5 and 5 eV, but rises to 64 μm² per μm³ by 5 eV. The sphere's plasmon needs ε₁ near −3.5 and a small ε₂.", "From 7.12 eV to 8 eV, the highest that is looked at, ε₁ is negative for one polarisation and positive for another, and that is the widest of several such stretches. But to count as hyperbolic it has to be larger in size than ε₂ in both, and no such range is 0.05 eV wide. Within that stretch it comes nearest at 7.52 eV, where ε is 0.91 + 3.1i across c and −0.63 + 4.2i along c."]}, "run_times": {"this_property": ["r²SCAN single point with independent-particle optics (12 atoms, 320 k-points, 195 bands, k·p interpolation between the k-points): 2.6 min on 4 vCPUs (AMD EPYC)."]}}